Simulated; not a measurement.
{"series": "Responses to fields and strains: AlN with 2 X on cation sites and 1 V on cation sites, in a cell of 48 formula units, stress-free", "what_changes": "the element X", "about": "These values are gathered from the members' own records, and the series may have further members that aren't given here. A pair of members is compared in the methods that have both. The methods disagree on it if two put it in opposite orders, each by more than any stated margin, and it's otherwise too close to tell if one is within that margin. Signs are counted likewise. A percentage is null where the mean size is within the margin. Agreement between methods doesn't show that they're right.", "quantities": [{"quantity": "the wurtzite phase's static permittivity along c", "methods_and_checks": ["DFT, for one domain at 0 K, from structures that the learned potential PET-MAD proposed. Each functional has its own relaxations. Against measurements, the static permittivity of stress-free cells in r²SCAN+rVV10 had errors of −35 to +15% (9 values) in AlN and its alloys."], "members": [{"member": "Mg", "r²SCAN+rVV10": 9.79, "r²SCAN": 9.82, "PBEsol": 10.54, "LDA": 10.27, "HSE06": 9.76}, {"member": "Ca", "r²SCAN+rVV10": 10.0, "r²SCAN": 10.02, "PBEsol": 10.76, "LDA": 10.49, "HSE06": 9.94}, {"member": "Zn", "r²SCAN+rVV10": 9.93, "r²SCAN": 9.96, "PBEsol": 10.7, "LDA": 10.41, "HSE06": 9.88}], "agreement": {"margin": 0.05, "all methods": {"on_each_member's_sign": {"agree": 3, "disagree": 0}, "on_each_pair's_order": {"agree": 3, "disagree": 0}}, "r²SCAN against r²SCAN+rVV10": {"on_each_member's_sign": {"agree": 3, "disagree": 0}, "on_each_pair's_order": {"agree": 3, "disagree": 0}, "mean_difference": 0.0267, "mean_absolute_difference_as_percent_of_the_mean_size": 0.3, "mean_absolute_difference_in_changes_between_members_as_percent_of_their_mean_size": 4.8}, "PBEsol against r²SCAN+rVV10": {"on_each_member's_sign": {"agree": 3, "disagree": 0}, "on_each_pair's_order": {"agree": 3, "disagree": 0}, "mean_difference": 0.76, "mean_absolute_difference_as_percent_of_the_mean_size": 7.7, "mean_absolute_difference_in_changes_between_members_as_percent_of_their_mean_size": 9.5}, "LDA against r²SCAN+rVV10": {"on_each_member's_sign": {"agree": 3, "disagree": 0}, "on_each_pair's_order": {"agree": 3, "disagree": 0}, "mean_difference": 0.483, "mean_absolute_difference_as_percent_of_the_mean_size": 4.9, "mean_absolute_difference_in_changes_between_members_as_percent_of_their_mean_size": 4.8}, "HSE06 against r²SCAN+rVV10": {"on_each_member's_sign": {"agree": 3, "disagree": 0}, "on_each_pair's_order": {"agree": 3, "disagree": 0}, "mean_difference": -0.0467, "mean_absolute_difference_as_percent_of_the_mean_size": 0.5, "mean_absolute_difference_in_changes_between_members_as_percent_of_their_mean_size": 14.3}}}, {"quantity": "the wurtzite phase's e33, in C/m²", "methods_and_checks": ["DFT, for one domain at 0 K, from structures that the learned potential PET-MAD proposed. Each functional has its own relaxations. Against measurements, the constants e of stress-free cells in r²SCAN+rVV10 had errors of −13 to +24% (14 values) in AlN and its alloys."], "members": [{"member": "Mg", "r²SCAN+rVV10": 1.55, "r²SCAN": 1.5, "PBEsol": 1.64, "LDA": 1.71, "HSE06": 1.56}, {"member": "Ca", "r²SCAN+rVV10": 1.54, "r²SCAN": 1.49, "PBEsol": 1.62, "LDA": 1.69, "HSE06": 1.55}, {"member": "Zn", "r²SCAN+rVV10": 1.5, "r²SCAN": 1.45, "PBEsol": 1.59, "LDA": 1.65, "HSE06": 1.51}], "agreement": {"margin": 0.015, "all methods": {"on_each_member's_sign": {"agree": 3, "disagree": 0}, "on_each_pair's_order": {"agree": 2, "disagree": 0, "too_close_to_tell": 1}}, "r²SCAN against r²SCAN+rVV10": {"on_each_member's_sign": {"agree": 3, "disagree": 0}, "on_each_pair's_order": {"agree": 2, "disagree": 0, "too_close_to_tell": 1}, "mean_difference": -0.05, "mean_absolute_difference_as_percent_of_the_mean_size": 3.3, "mean_absolute_difference_in_changes_between_members_as_percent_of_their_mean_size": 0.0}, "PBEsol against r²SCAN+rVV10": {"on_each_member's_sign": {"agree": 3, "disagree": 0}, "on_each_pair's_order": {"agree": 2, "disagree": 0, "too_close_to_tell": 1}, "mean_difference": 0.0867, "mean_absolute_difference_as_percent_of_the_mean_size": 5.7, "mean_absolute_difference_in_changes_between_members_as_percent_of_their_mean_size": 20.0}, "LDA against r²SCAN+rVV10": {"on_each_member's_sign": {"agree": 3, "disagree": 0}, "on_each_pair's_order": {"agree": 2, "disagree": 0, "too_close_to_tell": 1}, "mean_difference": 0.153, "mean_absolute_difference_as_percent_of_the_mean_size": 10.0, "mean_absolute_difference_in_changes_between_members_as_percent_of_their_mean_size": 20.0}, "HSE06 against r²SCAN+rVV10": {"on_each_member's_sign": {"agree": 3, "disagree": 0}, "on_each_pair's_order": {"agree": 2, "disagree": 0, "too_close_to_tell": 1}, "mean_difference": 0.01, "mean_absolute_difference_as_percent_of_the_mean_size": 0.7, "mean_absolute_difference_in_changes_between_members_as_percent_of_their_mean_size": 0.0}}}, {"quantity": "the wurtzite phase's d33 with its plane clamped, in pm/V", "methods_and_checks": ["DFT, for one domain at 0 K, from structures that the learned potential PET-MAD proposed. Each functional has its own relaxations. Against measurements, the constants d of stress-free cells in r²SCAN+rVV10 had errors of −22 to +28% (9 values) in AlN and its alloys."], "members": [{"member": "Mg", "r²SCAN+rVV10": 4.32, "r²SCAN": 4.19, "PBEsol": 4.98, "LDA": 4.96, "HSE06": 4.37}, {"member": "Ca", "r²SCAN+rVV10": 4.48, "r²SCAN": 4.34, "PBEsol": 5.15, "LDA": 5.13, "HSE06": 4.52}, {"member": "Zn", "r²SCAN+rVV10": 4.06, "r²SCAN": 3.94, "PBEsol": 4.68, "LDA": 4.65, "HSE06": 4.12}], "agreement": {"margin": 0.05, "all methods": {"on_each_member's_sign": {"agree": 3, "disagree": 0}, "on_each_pair's_order": {"agree": 3, "disagree": 0}}, "r²SCAN against r²SCAN+rVV10": {"on_each_member's_sign": {"agree": 3, "disagree": 0}, "on_each_pair's_order": {"agree": 3, "disagree": 0}, "mean_difference": -0.13, "mean_absolute_difference_as_percent_of_the_mean_size": 3.0, "mean_absolute_difference_in_changes_between_members_as_percent_of_their_mean_size": 4.8}, "PBEsol against r²SCAN+rVV10": {"on_each_member's_sign": {"agree": 3, "disagree": 0}, "on_each_pair's_order": {"agree": 3, "disagree": 0}, "mean_difference": 0.65, "mean_absolute_difference_as_percent_of_the_mean_size": 15.2, "mean_absolute_difference_in_changes_between_members_as_percent_of_their_mean_size": 11.9}, "LDA against r²SCAN+rVV10": {"on_each_member's_sign": {"agree": 3, "disagree": 0}, "on_each_pair's_order": {"agree": 3, "disagree": 0}, "mean_difference": 0.627, "mean_absolute_difference_as_percent_of_the_mean_size": 14.6, "mean_absolute_difference_in_changes_between_members_as_percent_of_their_mean_size": 14.3}, "HSE06 against r²SCAN+rVV10": {"on_each_member's_sign": {"agree": 3, "disagree": 0}, "on_each_pair's_order": {"agree": 3, "disagree": 0}, "mean_difference": 0.05, "mean_absolute_difference_as_percent_of_the_mean_size": 1.2, "mean_absolute_difference_in_changes_between_members_as_percent_of_their_mean_size": 4.8}}}, {"quantity": "the wurtzite phase's thickness coupling kt², in %", "methods_and_checks": ["DFT, for one domain at 0 K, from structures that the learned potential PET-MAD proposed. Each functional has its own relaxations. Against measurements, the coupling of stress-free cells in r²SCAN+rVV10 had errors of −4 to +94% (7 values) in AlN and its alloys."], "members": [{"member": "Mg", "r²SCAN+rVV10": 7.2, "r²SCAN": 6.8, "PBEsol": 8.0, "LDA": 8.5, "HSE06": 7.3}, {"member": "Ca", "r²SCAN+rVV10": 7.2, "r²SCAN": 6.8, "PBEsol": 8.1, "LDA": 8.6, "HSE06": 7.4}, {"member": "Zn", "r²SCAN+rVV10": 6.5, "r²SCAN": 6.1, "PBEsol": 7.3, "LDA": 7.7, "HSE06": 6.6}], "agreement": {"margin": 0.15, "all methods": {"on_each_member's_sign": {"agree": 3, "disagree": 0}, "on_each_pair's_order": {"agree": 2, "disagree": 0, "too_close_to_tell": 1}}, "r²SCAN against r²SCAN+rVV10": {"on_each_member's_sign": {"agree": 3, "disagree": 0}, "on_each_pair's_order": {"agree": 2, "disagree": 0, "too_close_to_tell": 1}, "mean_difference": -0.4, "mean_absolute_difference_as_percent_of_the_mean_size": 5.7, "mean_absolute_difference_in_changes_between_members_as_percent_of_their_mean_size": 0.0}, "PBEsol against r²SCAN+rVV10": {"on_each_member's_sign": {"agree": 3, "disagree": 0}, "on_each_pair's_order": {"agree": 2, "disagree": 0, "too_close_to_tell": 1}, "mean_difference": 0.833, "mean_absolute_difference_as_percent_of_the_mean_size": 12.0, "mean_absolute_difference_in_changes_between_members_as_percent_of_their_mean_size": 14.3}, "LDA against r²SCAN+rVV10": {"on_each_member's_sign": {"agree": 3, "disagree": 0}, "on_each_pair's_order": {"agree": 2, "disagree": 0, "too_close_to_tell": 1}, "mean_difference": 1.3, "mean_absolute_difference_as_percent_of_the_mean_size": 18.7, "mean_absolute_difference_in_changes_between_members_as_percent_of_their_mean_size": 28.6}, "HSE06 against r²SCAN+rVV10": {"on_each_member's_sign": {"agree": 3, "disagree": 0}, "on_each_pair's_order": {"agree": 2, "disagree": 0, "too_close_to_tell": 1}, "mean_difference": 0.133, "mean_absolute_difference_as_percent_of_the_mean_size": 1.9, "mean_absolute_difference_in_changes_between_members_as_percent_of_their_mean_size": 14.3}}}, {"quantity": "the wurtzite phase's C33, in GPa", "methods_and_checks": ["DFT, for one domain at 0 K, from structures that the learned potential PET-MAD proposed. Each functional has its own relaxations. Against measurements, the stiffness of stress-free cells in r²SCAN+rVV10 had errors of −16 to +14% (19 values) in AlN and its alloys."], "members": [{"member": "Mg", "r²SCAN+rVV10": 359.0, "r²SCAN": 359.0, "PBEsol": 329.0, "LDA": 344.0, "HSE06": 356.0}, {"member": "Ca", "r²SCAN+rVV10": 344.0, "r²SCAN": 344.0, "PBEsol": 316.0, "LDA": 330.0, "HSE06": 342.0}, {"member": "Zn", "r²SCAN+rVV10": 369.0, "r²SCAN": 368.0, "PBEsol": 339.0, "LDA": 355.0, "HSE06": 365.0}], "agreement": {"margin": 1.5, "all methods": {"on_each_member's_sign": {"agree": 3, "disagree": 0}, "on_each_pair's_order": {"agree": 3, "disagree": 0}}, "r²SCAN against r²SCAN+rVV10": {"on_each_member's_sign": {"agree": 3, "disagree": 0}, "on_each_pair's_order": {"agree": 3, "disagree": 0}, "mean_difference": -0.333, "mean_absolute_difference_as_percent_of_the_mean_size": 0.1, "mean_absolute_difference_in_changes_between_members_as_percent_of_their_mean_size": 4.0}, "PBEsol against r²SCAN+rVV10": {"on_each_member's_sign": {"agree": 3, "disagree": 0}, "on_each_pair's_order": {"agree": 3, "disagree": 0}, "mean_difference": -29.3, "mean_absolute_difference_as_percent_of_the_mean_size": 8.2, "mean_absolute_difference_in_changes_between_members_as_percent_of_their_mean_size": 8.0}, "LDA against r²SCAN+rVV10": {"on_each_member's_sign": {"agree": 3, "disagree": 0}, "on_each_pair's_order": {"agree": 3, "disagree": 0}, "mean_difference": -14.3, "mean_absolute_difference_as_percent_of_the_mean_size": 4.0, "mean_absolute_difference_in_changes_between_members_as_percent_of_their_mean_size": 4.0}, "HSE06 against r²SCAN+rVV10": {"on_each_member's_sign": {"agree": 3, "disagree": 0}, "on_each_pair's_order": {"agree": 3, "disagree": 0}, "mean_difference": -3.0, "mean_absolute_difference_as_percent_of_the_mean_size": 0.8, "mean_absolute_difference_in_changes_between_members_as_percent_of_their_mean_size": 8.0}}}]}